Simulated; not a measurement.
{"formula": "RbKUCl6", "space_group": "P-31c", "property": "magnetic ground state among collinear orders", "method": {"name": "r²SCAN+U (U = 1 eV on uranium)", "program": "dft", "known_error": "On oxides and halides of Ce and uranium we have tested it on only two measured magnets, which are too few to give its error."}, "notes": ["The moments are spins alone, and a site's is that within a sphere whose radius is about 0.4 of its atom's shortest bond.", "The values with spin–orbit coupling rest on a further run, with no atom moved and the spins started along c. All the others leave it out. A small change in an actinide's spin doesn't show that the coupling matters little.", "The moments on uranium are the spins alone, without the orbital moment, which opposes the spin and is usually as large or larger. The real moments on uranium, and their order, may be quite different, or they may vanish.", "This is the lowest state found from seven collinear starts.", "In our tests on UO₂, CeO₂ and CeF₃, the gap in r²SCAN+U was about 1 to 3 eV too narrow (against the measured gaps in Chen and Kaltsoyannis, J. Phys. Chem. C 126, 11426, 2022; Lukens et al., Chemical Science, 2023; and Itoh et al., Journal of Luminescence, 2009).", "With spin–orbit coupling a gap in r²SCAN+U is usually too narrow, so it needn't be nearer the real one than the gap without."], "caution": "Some of these results are doubtful; see the notes after them.", "values": {"magnetic_order": "ferromagnetic", "kind_of_order_is_decided_in_this_method": false, "net_moment_μB_per_formula_unit": 2.0, "magnetisation_T": 0.07, "site_moments_μB": {"U": 1.89}, "with_spin_orbit": {"sizes_of_spin_moments_μB": {"U": 1.77}, "net_spin_moment_μB_per_formula_unit": 1.9}, "without_it_on_the_same_k_points": {"sizes_of_spin_moments_μB": {"U": 1.89}, "net_spin_moment_μB_per_formula_unit": 2.0}}, "structure": {"cell": {"a": 7.698, "c": 12.971}, "sites": [["Rb", "2b", 0, 0, 0], ["K", "2c", "1/3", "2/3", 0.25], ["U", "2d", "2/3", "1/3", 0.25], ["Cl", "12i", 0.0486, 0.3904, 0.6329]], "relaxed_in": "r²SCAN+U (U = 1 eV on uranium)", "starting_structure": "a calculated one from the Alexandria database"}, "ground_state": {"method": "r²SCAN+U", "program": "dft", "energy_above_hull_meV_per_atom": 16}, "notes_on_the_results": {"notes": ["The magnetic order is undecided, since the lowest states are too close to rank with confidence. One of them has opposed spins and no net moment, and the values are for another. The spins lie 7.7 Å or more apart and hardly couple, so they would be paramagnetic at all but the lowest temperatures.", "The electrons with a U may settle in several states, and this is the lowest that a search found in this cell."]}}